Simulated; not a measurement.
{"formula": "Na2CuZnF8", "space_group": "Cmmm", "property": "relaxed structure and formation energy", "method": {"name": "r²SCAN", "program": "dft", "known_error": "On oxides and halides in our tests, it missed measured formation enthalpies by 0.07 eV per atom and volumes by 1% on average. Its competing phases and elements may have used any of our builds. Put on one zero, their energies agreed within 0.13 meV per atom in nine of ten, but about one magnetic run in fifty ended in another state."}, "notes": ["A learned potential took the relaxation's first steps, and DFT finished it. No distortion of lower symmetry was looked for, except any that an order of spins or orbitals brings, so the crystal may be unstable against one.", "The hull is built from a list of measured and predicted phases of these elements, in the same method. Most of those were relaxed by a learned potential and then loosely by DFT, which in a few left the potential's cell as it was.", "In our tests the cohesive energies of 22 transition metals missed by 0.4 eV per atom on average, and a compound carries its elements' errors in proportion.", "The states at the Fermi level are averaged over about 0.1 eV.", "A label such as F1 counts that element's sites, in the structure's order.", "The formation energy is relative to bcc Na, fcc Cu, hcp Zn and F₂ molecules.", "Our list of phases has no other structure of this formula, so none was compared.", "Without a U, r²SCAN can turn an insulating oxide or halide with moments into a metal.", "r²SCAN can give a metal moments that are too large, or that the real one lacks, and can choose the wrong order."], "caution": "Some of these results are doubtful; see the notes after them.", "values": {"formation_energy_eV_per_atom": -2.198, "energy_above_hull_meV_per_atom": 48, "cohesive_energy_eV_per_atom": 3.41, "band_gap_eV": 0.0, "states_at_fermi_level_per_eV_per_atom": 0.4, "unenhanced_sommerfeld_coefficient_mJ_per_K2_per_mol_of_atoms": 0.93, "density_g_per_cm3": 3.63, "volume_Å3_per_atom": 12.45, "magnetic_order": "ferromagnetic", "kind_of_order_is_decided_in_this_method": false, "net_moment_μB_per_formula_unit": 1.0, "dimensions_of_bonding": 3, "is_polar": false, "nearest_neighbours_Å": {"Cu–F": 1.81, "Zn–F": 1.83, "Na–F": 2.21}, "neighbours": {"Na": "6 F (4 at 2.21 and 2 at 2.31 Å) [NaF₆ octahedron]", "Cu": "6 F (2 at 1.81 and 4 at 1.91 Å) [CuF₆ octahedron, angles 81 to 99°]", "Zn": "6 F (2 at 1.83 and 4 at 2.08 Å, the nearest two 180° apart) [ZnF₆ octahedron, uneven bonds, angles 73 to 107°]", "F1": "1 Cu at 1.81 Å and 2 Na at 2.21 Å", "F2": "1 Zn at 1.83 Å and 2 Na at 2.21 Å", "F3": "1 Cu at 1.91 Å, 1 Zn at 2.08 Å and 1 Na at 2.31 Å"}, "shortest_distances_of_other_pairs_Å": {"Na–Na": 3.09, "Cu–Zn": 3.12, "Na–Cu": 3.72, "Na–Zn": 3.73}, "lowest_mixture_of_other_formulas": [{"formula": "Na3CuF6", "space_group": "P2_1/c", "share_of_atoms": 0.417, "formation_energy_eV_per_atom": -2.532, "structure_is_from": "the Materials Project"}, {"formula": "ZnF2", "space_group": "P4_2/mnm", "share_of_atoms": 0.25, "formation_energy_eV_per_atom": -2.591, "structure_is_from": "the Materials Project"}, {"formula": "NaCuF4", "space_group": "Cmc2_1", "share_of_atoms": 0.25, "formation_energy_eV_per_atom": -2.153, "structure_is_from": "our own calculations"}, {"formula": "F2", "space_group": "C2/c", "share_of_atoms": 0.083, "formation_energy_eV_per_atom": -0.048, "structure_is_from": "the Materials Project"}], "energy_above_that_mixture_meV_per_atom": 48}, "structure": {"cell": {"a": 6.762, "b": 7.089, "c": 6.234}, "sites": [["Na", "4k", 0, 0, 0.2477], ["Cu", "2b", 0.5, 0, 0], ["Zn", "2c", 0.5, 0, 0.5], ["F", "4g", 0.2329, 0, 0], ["F", "4h", 0.2289, 0, 0.5], ["F", "8n", 0, 0.325, 0.232]], "relaxed_in": "r²SCAN", "before_relaxation": {"source": "a calculated one from the Alexandria database", "space_group": "C2/m", "cell": {"a": 7.26, "b": 6.814, "c": 6.472, "beta": 91.16}, "sites": [["Na", "4i", 0.4976, 0, 0.7496], ["Cu", "2a", 0, 0, 0], ["Zn", "2c", 0, 0, 0.5], ["F", "4g", 0, 0.2663, 0], ["F", "4h", 0, 0.2755, 0.5], ["F", "4i", 0.1733, 0, 0.7693], ["F", "4i", 0.1755, 0, 0.2209]]}}, "notes_on_the_results": {"notes": ["The crystal's relaxation began in space group C2/m with 12 atoms in the primitive cell, and ended within 0.03 Å of the higher symmetry of space group Cmmm.", "Through its 6 F, Na shares edges with 2 Na, and corners with 4 Cu and 4 Zn. Through its 6 F, Cu shares edges with 2 Zn, and corners with 8 Na. Through its 6 F, Zn shares edges with 2 Cu, and corners with 8 Na.", "The magnetic order is undecided, since the lowest states are too close to rank with confidence.", "Its Fermi level lies about 0.2 eV below a gap of about 1.1 eV, with 1 hole between them for every 12 atoms."]}, "run_times": {"relaxation_and_ground_state": ["The learned potential PET-MAD, first guess at the structure, which DFT may not use (12 atoms): 12 s on 4 vCPUs (AMD EPYC).", "r²SCAN single point, 4 runs (12 atoms): from 16 s (128 k-points, light settings) to 33 s (64 k-points, spin-polarised) on 4 vCPUs (Intel Xeon), summing to 1.7 min.", "r²SCAN single point, 8 runs (spin-polarised, light settings): from 12 s (24 atoms, 64 k-points) to 39 s (48 atoms, 32 k-points) on 16 vCPUs (Intel Xeon), summing to 2.9 min.", "r²SCAN relaxation, 11 runs: from 17 s (12 atoms, 256 k-points, 2 steps) to 3.4 min (48 atoms, 160 k-points, spin-polarised, 2 steps) on 16 vCPUs (Intel Xeon), summing to 16 min.", "r²SCAN single point with band energies, 2 runs (12 atoms, 640 k-points, spin-polarised): 45 s (bands at 392 k-points) and 55 s (bands at 45 k-points) on 16 vCPUs (Intel Xeon).", "Together these used 5.5 vCPU-hours."]}}